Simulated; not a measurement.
{"formula": "Cu3PSe3S", "space_group": "Cm", "property": "piezoelectric response", "method": {"name": "r²SCAN, from the Berry phases and stresses of strained cells, the Born charges and the vibrations at Γ, at 0 K", "program": "dft", "known_error": "In our tests of r²SCAN on three crystals like wurtzite, d₃₃ was 2 to 20% from the measured one, and a soft crystal's coefficients, or those whose electrons' and atoms' parts largely cancel, can be much further off."}, "notes": ["The coefficients are the independent ones of one domain, in Voigt's notation, with x along a and y in the plane of a and b. e is for a held strain, and d for a free crystal.", "The remaining notes are on the crystal's structure and ground state.", "r²SCAN puts Cu's and Ag's filled d levels too high, so such a compound's gap is typically 0.6 to 1.1 eV too narrow, and can close."], "caution": "Some of these results are doubtful; see the notes after them.", "values": {"largest_longitudinal_e_C_per_m2": 0.11, "largest_longitudinal_d_pC_per_N": 1.5, "largest_shear_d_pC_per_N": 2.9, "size_of_hydrostatic_d_pC_per_N": 0.6, "largest_longitudinal_g_mV_m_per_N": 11.5, "largest_thickness_coupling_k2_percent": 0.1, "largest_shear_thickness_coupling_k2_percent": 0.2, "largest_clamped_film_e31f_C_per_m2": 0.1, "largest_harvesting_figure_GPa": 0.1, "e_C_per_m2": {"e11": -0.1, "e12": -0.02, "e13": 0.02, "e15": -0.02, "e24": 0.12, "e26": 0.02, "e31": 0.03, "e32": 0.01, "e33": 0.05, "e35": 0.0}, "d_pC_per_N": {"d11": -1.4, "d12": -0.3, "d13": 1.3, "d15": -0.5, "d24": 2.7, "d26": 1.1, "d31": -0.1, "d32": -0.3, "d33": 0.8, "d35": 0.1}, "elastic_constants_GPa": {"C11": 121, "C12": 39.9, "C13": 64.3, "C22": 127, "C23": 64.3, "C33": 100, "C44": 43.4, "C55": 44.4, "C66": 21.5, "C15": -0.8, "C25": -0.1, "C35": -1.0, "C46": -0.7}}, "structure": {"cell": {"a": 7.631, "b": 7.695, "c": 6.525, "beta": 125.21}, "sites": [["Cu", "2a", 0, 0, 0], ["Cu", "4b", 0.0215, 0.2646, 0.5257], ["P", "2a", 0.5215, 0, 0.0083], ["Se", "2a", 0.1551, 0, 0.7593], ["Se", "4b", 0.1388, 0.2603, 0.2568], ["S", "2a", 0.6315, 0, 0.7748]], "relaxed_in": "r²SCAN", "starting_structure": "a calculated one from the Open Quantum Materials Database"}, "ground_state": {"method": "r²SCAN", "program": "dft", "energy_above_hull_meV_per_atom": 11, "magnetic_order": "none"}, "notes_on_the_results": {"notes": ["The longitudinal e is largest in size along (x, y, z) = (0.07, 0.75, 0.65), at +0.11 C/m². Of that, −0.52 comes from the electrons with the atoms held, and +0.63 from the atoms' shifts.", "A plate's most nearly longitudinal thickness vibration has a coupling k² of up to 0.1%, with the plate's normal along (x, y, z) = (1.00, 0.00, 0.04). Along it, the static permittivity with the cell held is 14.3, and the stiffness against stretching is 121 GPa. A shear thickness vibration's k² is up to 0.2%, with the normal along b. Its motion is along (x, y, z) = (−0.03, 0.00, 1.00), with an e of 0.12 C/m² in size and a stiffness at zero field of 43.4 GPa. The static permittivity along that normal is 14.4.", "In a film that its substrate holds in the plane, the transverse coefficient e₃₁,f, which is the charge on its faces for a stretch in the plane, is up to 0.10 C/m² in size, with the film's normal along (x, y, z) = (0.13, 0.73, 0.67). With that normal, e₃₁,f is −0.10 C/m² for a stretch along (x, y, z) = (−0.33, 0.67, −0.66), against −0.04 for one across that. Of the −0.10, +0.42 comes from the electrons with the atoms held, and −0.52 from the atoms' shifts. The harvesting figure e₃₁,f²/ε is up to 0.1 GPa, with the normal along (x, y, z) = (0.12, 0.73, 0.67), where the film's relative permittivity is 14.4.", "In size, the largest longitudinal d is 1.5 pC/N, along (x, y, z) = (1.00, 0.00, 0.07). The largest voltage coefficient g of a plate with electrodes on its faces, which is d over the free crystal's permittivity, both along its normal, is 11.5 mV m/N, along (x, y, z) = (1.00, 0.00, 0.07). The largest shear coefficient of any cut is 2.9 pC/N in size, with the field along b, and the shear in a plane that contains the field. The hydrostatic coefficient, which is the polarisation that an equal pressure on all sides gives, is 0.6 pC/N in size.", "The electrons' and the atoms' parts largely cancel, so e and the figures that follow from it are rough.", "The remaining notes are on the crystal's structure and ground state.", "The crystal lies 11 meV per atom above another structure of this formula, one from our own calculations in space group Pmn2_1."]}, "run_times": {"this_property": ["r²SCAN DFPT Γ-point phonons, permittivity and Born charges with their ground state (8 atoms, 245 k-points, 245-point k-mesh for the density and further k-points of its own for the field's response): 1.9 min on 16 vCPUs (AMD EPYC).", "r²SCAN single point with Berry-phase polarisation, 9 runs (8 atoms, 567 k-points): 34 to 57 s each on 16 vCPUs (AMD EPYC), summing to 6.7 min.", "Together these used 2.3 vCPU-hours."]}}